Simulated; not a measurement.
{"formula": "NpV2O6", "space_group": "C2/m", "property": "Bader charges", "method": {"name": "r²SCAN+U (U = 1 eV on Np and 1 eV on V), with Bader's analysis of the density", "program": "our DFT code", "known_error": "In our tests on over 100 crystals, our DFT code's and VASP's mean charges of an element differed by 0.01 e in the median, and by about 0.3 e at most, in perchlorates, where our DFT code's match a calculation with all the electrons."}, "notes": ["A Bader charge is not an oxidation state: in a salt it's usually smaller, and in an alloy it also counts how the atoms share the space.", "Our own script averages the atoms' charges, and gives any maximum of the density on a bond between two like atoms of a non-metal or metalloid to those atoms.", "The values leave out spin–orbit coupling.", "The remaining notes are on the crystal's structure and ground state.", "The ground state's moments on neptunium are the spins alone, without the orbital moments that spin–orbit coupling brings. The real moments on neptunium, and their order, may be quite different, or they may vanish.", "In our tests on oxides, the gap in r²SCAN with a U missed measured ones by 0.5 eV on average, and was about as often too wide as too narrow.", "r²SCAN+U can choose the wrong magnetic order, or give one to a crystal that really has none.", "With a U, an order of the d orbitals can distort a crystal far more than it really does."], "caution": "The crystal's structure or ground state is in some doubt; see the notes after the results.", "structure": {"cell": {"a": 4.918, "b": 8.909, "c": 4.833, "beta": 91.1}, "sites": [["Np", "2a", 0, 0, 0], ["V", "4h", 0, 0.338, 0.5], ["O", "4i", 0.3597, 0, 0.7206], ["O", "8j", 0.188, 0.1787, 0.2813]], "relaxed_in": "r²SCAN+U (U = 1 eV on Np and 1 eV on V)", "starting_structure": "a guess, made by putting other elements into another crystal's structure, and relaxing or resizing it with learned potentials"}, "values": {"mean_charges_e": {"Np": 2.67, "V": 2.22, "O": -1.18}, "mean_basin_volumes_Å3": {"Np": 16.6, "V": 6.8, "O": 12.6}}, "ground_state": {"method": "r²SCAN+U", "program": "our DFT code", "energy_above_hull_meV_per_atom": 13, "magnetic_order": "ferromagnetic", "kind_of_order_is_decided_in_this_method": false}, "notes_on_the_results": {"notes": ["The remaining notes are on the crystal's structure and ground state.", "The crystal's relaxation began in space group P-31m with 9 atoms in the primitive cell, and didn't keep that symmetry.", "The magnetic order is undecided, since an order that lay near or below parallel spins in rougher runs has no final run on this structure."]}, "run_times": {"this_property": ["Our DFT code, r²SCAN+U single point with Bader charges (18 atoms, 180 k-points, spin-polarised): 37 s on 16 vCPUs (Intel Xeon)."]}}